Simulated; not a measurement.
{"material": "amorphous SiO₂/largely crystalline HfO₂ with an oxide layer of 75% Tc and 25% Na", "family": "dipole layers between amorphous silica and largely crystalline hafnia", "design": {"dopant": "Na", "codopant": "Tc", "share": 75}, "added_cations_1e14_per_cm2": {"Na": 1.81, "Tc": 5.44}, "method": "Learned potentials made this structure. NEP89 quenched the two films, and PET-MAD relaxed them, and then, with every mass set to 25 u, melted the middle of the stack at 5000 K, held it at 3200 K for 4.5 ps, cooled it to 1400 K in 9 ps and then to 100 K, and relaxed it. r²SCAN at 500 eV (PAW, Γ point, dipole correction) then relaxed it for up to 12 steps, towards 0.12 eV/Å. Atoms tagged 0 stayed where the potentials put them, and those tagged 2 moved as one body. The undoped stacks' and crystalline oxides' values were calculated beforehand in the DFT code, with the same PAW files. A threshold shift is the vacuum step of a blank, which is the same stack with a layer of HfO₂, less this stack's. In trials with Tc alone, no chain of bonds joined the silica to the hafnia in 8 of 11 cells. The shift of such a cell is that of two separate faces with the oxide between them, and not of a bonded gate stack.", "check_against_measurements": "This method missed its check: for six elements, differences between mean shifts were 0.32 V off, where 0.25 was allowed and predicting no change gives 0.44. That supports a large change's direction, and not its size. The other quantities are unchecked. No measured shift was compared for Na. No measured shift was compared for Tc.", "limits": "There is no silicon channel, gate metal or fixed charge, and the layer was put at the interface by hand. The potentials have no explicit long-range electrostatics. PET-MAD's energies favour large dipoles more than r²SCAN's do, so it probably exaggerates differences between layers. The slab's free faces can set its gap. The melt's height is fixed by an assumed volume for each oxide, which the added thickness mostly repeats.", "note": "This is one small glass. Its step scatters from glass to glass by 0.6 to 1.2 V, depending on the layer, so only the mean of many is a prediction. A state's shares are as the DFT code divides it among the atoms, and another division would give other shares.", "zero_of_the_shifts": "The blank only adds HfO₂ to HfO₂, which should shift nothing, yet its vacuum step lies 0.26 ± 0.05 V from that of the stack with no layer, for an unknown cause. So the zero of these shifts is unsure by about that much, and those from the blank were mostly more negative than the measured ones.", "left_out_of_the_mean_because": "the gap was under 0.2 eV", "r2SCAN": {"vacuum_step_hafnia_less_silica_eV": -1.79, "slab_gap_eV": 0.075, "highest_filled_state_shares": {"Si": 0.05, "O": 0.94, "Hf": 0.0, "Tc": 0.0, "Na": 0.01}, "lowest_empty_state_shares": {"Si": 0.01, "O": 0.46, "Hf": 0.01, "Tc": 0.51, "Na": 0.01}, "threshold_shift_V": -0.043, "largest_force_left_eV_per_angstrom": 0.118, "dopants": {"Na": {"effective_coordination_number": 4.01, "oxygen_bond_angstrom": 2.342, "share_of_its_oxygens_on_Si": 0.44, "share_of_its_oxygens_on_Hf": 0.0}, "Tc": {"effective_coordination_number": 3.97, "oxygen_bond_angstrom": 1.724, "share_of_its_oxygens_on_Si": 0.12, "share_of_its_oxygens_on_Hf": 0.32}}, "Si_O_Si_bridges": 46, "oxygens_on_one_Si": 4, "O_O_bonds": 0}, "structure_from_the_learned_potentials": {"cell_angstrom": [10.5, 10.5, 31.0], "elements": "Si O O O O Si O Si O O O O O O O O Si O O O O Si Si O Si Si Si Si O O O O O O O O O Si O O O Si Si O O O Si O Si Si Si Si O O Si O O O O O O O Si Si O O Si Si O Si O O Hf O O O Hf O O Hf O Hf Hf Hf O O O Hf Hf Hf O O O O O O O O O O O Hf O Hf Hf O O O Hf Hf O Hf O Hf O O O O O Hf Hf O O O O O Hf O O O O Hf Hf O Hf O O O O O O O Hf Hf O O Tc O O O Tc O O O O O O O O O O O Na Tc O Tc Na O Tc O O O O Tc", "tags": "111110011001101000000000011101110111111111001001100110110110101100000001212111111121211212121212122122221121111111212222212221112212211122221222111111111111111111111111111111", "positions_angstrom": [[1.466, 8.662, 12.586], [6.059, 3.735, 11.14], [8.282, 4.316, 15.96], [7.949, 7.838, 12.119], [4.183, 0.006, 10.315], [8.188, 0.898, 6.657], [1.486, 5.811, 5.008], [2.762, 0.381, 10.998], [0.657, 5.157, 12.15], [5.612, 6.841, 7.005], [10.018, 4.666, 8.268], [8.234, 3.304, 9.63], [8.212, 5.913, 13.885], [2.063, 1.444, 7.628], [8.881, 9.184, 10.082], [3.98, 1.221, 5.68], [5.26, 0.381, 6.251], [0.76, 6.857, 7.324], [5.217, 0.581, 7.851], [10.128, 4.132, 5.761], [8.543, 2.496, 6.984], [6.962, 6.324, 7.804], [1.515, 7.2, 5.918], [6.756, 0.891, 5.845], [4.861, 9.972, 8.959], [0.945, 6.258, 11.021], [9.211, 2.101, 10.295], [8.195, 4.348, 14.316], [9.312, 0.175, 5.683], [1.666, 0.047, 9.864], [8.081, 5.323, 11.331], [4.131, 3.869, 12.894], [3.102, 7.544, 6.131], [10.391, 8.983, 12.313], [2.904, 1.908, 11.479], [1.918, 7.37, 11.717], [6.276, 9.418, 9.583], [0.236, 3.658, 12.576], [10.063, 7.006, 10.661], [10.222, 1.56, 9.08], [6.608, 5.44, 9.14], [5.664, 4.281, 12.629], [1.259, 4.335, 5.722], [4.125, 8.691, 8.266], [1.552, 5.695, 9.632], [7.865, 5.227, 6.938], [2.407, 1.551, 5.998], [5.919, 5.924, 12.625], [7.504, 6.325, 12.477], [0.943, 5.465, 8.145], [9.067, 4.085, 7.017], [7.75, 9.176, 8.947], [6.794, 3.718, 13.735], [0.387, 9.993, 7.548], [9.315, 8.28, 11.311], [7.283, 0.193, 19.667], [1.448, 0.438, 5.302], [8.303, 1.112, 11.079], [3.725, 1.487, 13.936], [7.754, 7.709, 8.236], [10.305, 2.854, 11.282], [8.077, 10.421, 8.003], [7.255, 4.417, 10.243], [3.099, 2.578, 12.976], [0.643, 8.482, 5.365], [5.111, 9.277, 5.926], [0.287, 9.986, 5.924], [4.492, 8.036, 6.809], [2.027, 2.975, 5.264], [0.948, 0.635, 8.549], [1.867, 4.512, 7.225], [1.552, 3.058, 13.335], [8.36, 9.665, 24.453], [3.053, 9.24, 17.251], [4.479, 9.658, 25.939], [8.313, 2.775, 22.264], [0.456, 0.927, 21.971], [3.335, 2.606, 22.4], [0.528, 9.263, 21.981], [4.072, 0.812, 21.658], [1.829, 0.495, 15.453], [5.445, 7.324, 22.115], [0.525, 0.904, 25.55], [0.422, 6.713, 19.22], [7.245, 0.916, 24.17], [5.806, 10.19, 21.778], [3.162, 9.651, 22.435], [5.777, 0.911, 25.564], [5.805, 9.255, 19.853], [3.117, 6.149, 24.459], [1.59, 8.284, 14.207], [1.67, 9.651, 25.977], [1.841, 8.358, 19.613], [4.479, 6.153, 25.941], [3.347, 6.385, 22.355], [1.672, 6.149, 25.978], [4.354, 4.134, 17.442], [6.925, 6.165, 25.991], [1.674, 2.65, 25.977], [8.72, 6.132, 22.368], [4.529, 4.409, 23.976], [0.528, 7.902, 25.554], [4.526, 0.906, 23.978], [0.526, 4.402, 25.553], [2.276, 10.387, 18.939], [2.039, 0.804, 20.75], [4.482, 2.661, 25.933], [5.753, 8.695, 17.788], [9.208, 10.108, 19.016], [2.249, 8.016, 21.561], [2.907, 3.096, 15.726], [7.462, 0.938, 21.577], [3.99, 6.76, 16.697], [9.618, 4.277, 21.764], [9.772, 0.916, 23.966], [0.506, 2.921, 21.974], [9.777, 7.91, 23.971], [4.53, 7.901, 23.981], [9.73, 9.665, 25.924], [5.776, 4.411, 25.566], [8.363, 6.165, 24.459], [5.085, 6.214, 18.995], [7.248, 7.913, 24.173], [6.925, 2.663, 25.986], [6.922, 9.663, 25.983], [9.854, 4.94, 19.816], [4.814, 3.94, 21.906], [8.39, 9.741, 22.4], [1.999, 0.902, 24.162], [9.731, 6.16, 25.932], [9.97, 3.154, 17.744], [8.361, 2.666, 24.455], [3.115, 9.652, 24.46], [5.98, 5.501, 21.833], [9.333, 7.993, 21.785], [6.989, 7.986, 20.952], [9.774, 4.413, 23.97], [2.003, 7.9, 24.169], [7.247, 4.418, 24.175], [1.999, 4.401, 24.164], [9.499, 8.238, 19.681], [9.733, 2.661, 25.926], [5.778, 7.909, 25.568], [3.115, 2.653, 24.455], [5.765, 2.246, 21.498], [9.424, 1.137, 15.171], [3.856, 5.117, 18.687], [0.588, 6.734, 21.257], [2.747, 1.443, 17.749], [3.85, 4.093, 20.118], [0.466, 7.514, 15.439], [0.456, 5.853, 15.174], [9.542, 6.081, 17.644], [9.465, 0.866, 20.662], [4.704, 0.639, 16.166], [9.55, 3.65, 13.733], [2.423, 9.901, 12.254], [0.859, 7.794, 17.095], [4.806, 8.674, 15.028], [9.443, 8.127, 15.146], [7.165, 1.875, 16.482], [4.26, 0.107, 19.717], [0.542, 2.711, 15.49], [3.178, 1.414, 15.961], [2.158, 5.701, 18.612], [8.872, 4.444, 17.721], [6.5, 0.362, 11.955], [0.411, 0.139, 18.352], [7.97, 0.554, 15.823], [7.067, 10.378, 14.56], [8.349, 9.923, 17.17], [7.508, 4.193, 18.661], [4.316, 8.068, 20.687], [4.438, 8.4, 16.635]]}, "structure_after_r2SCAN": {"cell_angstrom": [10.5, 10.5, 31.0], "elements": "Si O O O O Si O Si O O O O O O O O Si O O O O Si Si O Si Si Si Si O O O O O O O O O Si O O O Si Si O O O Si O Si Si Si Si O O Si O O O O O O O Si Si O O Si Si O Si O O Hf O O O Hf O O Hf O Hf Hf Hf O O O Hf Hf Hf O O O O O O O O O O O Hf O Hf Hf O O O Hf Hf O Hf O Hf O O O O O Hf Hf O O O O O Hf O O O O Hf Hf O Hf O O O O O O O Hf Hf O O Tc O O O Tc O O O O O O O O O O O Na Tc O Tc Na O Tc O O O O Tc", "tags": "111110011001101000000000011101110111111111001001100110110110101100000001212111111121211212121212122122221121111111212222212221112212211122221222111111111111111111111111111111", "positions_angstrom": [[1.502, 8.683, 12.511], [6.051, 3.753, 11.105], [8.334, 4.172, 15.898], [7.99, 7.814, 12.112], [4.182, 0.01, 10.303], [8.188, 0.898, 6.657], [1.486, 5.811, 5.008], [2.767, 0.409, 10.967], [0.675, 5.239, 12.161], [5.612, 6.841, 7.005], [10.018, 4.666, 8.268], [8.22, 3.29, 9.601], [8.234, 5.872, 13.872], [2.063, 1.444, 7.628], [8.86, 9.204, 10.094], [3.98, 1.221, 5.68], [5.26, 0.381, 6.251], [0.76, 6.857, 7.324], [5.217, 0.581, 7.851], [10.128, 4.132, 5.761], [8.543, 2.496, 6.984], [6.962, 6.324, 7.804], [1.515, 7.2, 5.918], [6.756, 0.891, 5.845], [4.861, 9.972, 8.959], [0.972, 6.288, 10.98], [9.248, 2.136, 10.28], [8.209, 4.294, 14.264], [9.312, 0.175, 5.683], [1.66, 0.034, 9.858], [8.1, 5.302, 11.314], [4.122, 3.925, 12.837], [3.102, 7.544, 6.131], [10.418, 8.972, 12.287], [2.893, 1.958, 11.376], [1.964, 7.424, 11.606], [6.279, 9.422, 9.586], [0.256, 3.714, 12.507], [10.085, 7.023, 10.606], [10.227, 1.568, 9.056], [6.613, 5.451, 9.139], [5.67, 4.296, 12.592], [1.259, 4.335, 5.722], [4.125, 8.691, 8.266], [1.578, 5.673, 9.62], [7.865, 5.227, 6.938], [2.407, 1.551, 5.998], [5.944, 5.934, 12.604], [7.534, 6.302, 12.466], [0.943, 5.465, 8.145], [9.067, 4.085, 7.017], [7.748, 9.174, 8.939], [6.789, 3.708, 13.687], [0.387, 9.993, 7.548], [9.334, 8.276, 11.287], [7.359, -0.143, 19.396], [1.448, 0.438, 5.302], [8.416, 1.154, 11.144], [3.759, 1.515, 13.788], [7.754, 7.709, 8.236], [10.358, 2.984, 11.163], [8.077, 10.421, 8.003], [7.259, 4.411, 10.221], [3.108, 2.627, 12.864], [0.643, 8.482, 5.365], [5.111, 9.277, 5.926], [0.287, 9.986, 5.924], [4.492, 8.036, 6.809], [2.027, 2.975, 5.264], [0.948, 0.635, 8.549], [1.867, 4.512, 7.225], [1.568, 3.084, 13.246], [8.433, 9.335, 24.166], [3.184, 8.987, 16.945], [4.552, 9.328, 25.652], [8.382, 2.456, 21.978], [0.538, 0.586, 21.692], [3.399, 2.289, 22.11], [0.614, 8.94, 21.715], [4.153, 0.493, 21.378], [1.9, 0.338, 15.253], [5.569, 6.985, 21.851], [0.598, 0.574, 25.262], [0.565, 6.485, 18.926], [7.318, 0.586, 23.882], [5.893, 9.87, 21.501], [3.238, 9.336, 22.151], [5.85, 0.581, 25.276], [5.889, 8.924, 19.583], [3.19, 5.819, 24.171], [1.666, 8.204, 14.11], [1.743, 9.321, 25.69], [1.966, 8.052, 19.348], [4.552, 5.823, 25.653], [3.419, 6.027, 22.074], [1.745, 5.818, 25.69], [4.581, 3.919, 17.105], [6.998, 5.835, 25.704], [1.747, 2.32, 25.689], [8.813, 5.804, 22.075], [4.602, 4.079, 23.688], [0.6, 7.572, 25.267], [4.598, 0.576, 23.69], [0.599, 4.071, 25.266], [2.374, 10.132, 18.649], [2.12, 0.501, 20.476], [4.555, 2.331, 25.645], [5.86, 8.376, 17.507], [9.296, 9.822, 18.722], [2.353, 7.687, 21.297], [2.822, 2.96, 15.66], [7.532, 0.613, 21.29], [4.106, 6.48, 16.351], [9.697, 3.935, 21.496], [9.845, 0.586, 23.679], [0.573, 2.589, 21.714], [9.85, 7.58, 23.683], [4.602, 7.571, 23.694], [9.802, 9.335, 25.637], [5.849, 4.081, 25.278], [8.436, 5.835, 24.171], [5.168, 5.982, 18.707], [7.32, 7.583, 23.886], [6.998, 2.332, 25.698], [6.995, 9.332, 25.695], [9.946, 4.624, 19.512], [4.856, 3.625, 21.603], [8.474, 9.42, 22.114], [2.072, 0.571, 23.874], [9.804, 5.829, 25.644], [10.043, 2.871, 17.52], [8.434, 2.336, 24.167], [3.188, 9.322, 24.173], [6.058, 5.158, 21.548], [9.414, 7.673, 21.491], [7.087, 7.652, 20.686], [9.847, 4.083, 23.682], [2.076, 7.57, 23.881], [7.32, 4.088, 23.887], [2.072, 4.071, 23.876], [9.605, 7.965, 19.401], [9.806, 2.331, 25.639], [5.851, 7.578, 25.28], [3.188, 2.323, 24.168], [5.824, 1.934, 21.212], [9.56, 0.892, 14.898], [3.991, 4.844, 18.351], [0.684, 6.427, 20.952], [2.877, 1.213, 17.575], [3.963, 3.797, 19.767], [0.518, 7.391, 15.272], [0.53, 5.744, 14.973], [9.628, 5.859, 17.455], [9.55, 0.549, 20.377], [4.773, 0.537, 15.892], [9.56, 3.617, 13.645], [2.43, 9.954, 12.243], [0.903, 7.632, 16.935], [4.936, 8.483, 14.761], [9.498, 7.993, 14.964], [7.267, 1.677, 16.127], [4.346, -0.253, 19.453], [0.558, 2.541, 15.326], [3.233, 1.285, 15.748], [2.29, 5.412, 18.247], [9.001, 4.198, 17.659], [6.689, 0.126, 11.892], [0.5, -0.156, 18.067], [8.074, 0.347, 15.503], [7.2, 10.145, 14.232], [8.409, 9.732, 16.873], [7.616, 3.858, 18.543], [4.423, 7.736, 20.456], [4.552, 8.119, 16.345]]}, "run_times": ["melt and quench of 2 cells with the learned potential PET-MAD, 64 runs (174 atoms): 2,402 to 5,936 s each on 4 vCPUs (AMD EPYC, Intel Xeon).", "r²SCAN relaxation, 128 runs (174 atoms): 200 to 1,229 s each on 16 vCPUs (AMD EPYC, Intel Xeon).", "HSE06 single point, 3 runs (174 atoms): 1,116 to 1,695 s each on 16 vCPUs (Intel Xeon)."]}